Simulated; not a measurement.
{"film": "amorphous In–Ga oxide (In:Ga = 1:5)", "defect": "one added H", "method": "Plane-wave PAW DFT in VASP 6.6.1, with the potentials In_d, Ga_d_GW, Zn, O and H, at 450 eV, in a periodic amorphous cell of about 72 metal atoms, made self-consistent at the one k-point (¼, ¼, ¼). Each run begins with a rough one in PBEsol, which in a charged cell gives a BRMIX warning, as it starts from neutral atoms. Every run is a single point at a structure that r²SCAN relaxed in our DFT code, in a cell that a learned potential had quenched. A defect's structure is a minimum from a search about one site. It needn't be the lowest there, nor its charge the stable one. The cell has one defect for about 100 O, and a uniform background cancels any charge. Its O are matched to the perfect film's by the least movement, which also names any vacant site, and a distance from the defect is from the nearest of that site and its H. r²SCAN and LAK are meta-GGAs, and HSE06 is a screened hybrid. A shift is a core electron's binding energy, as XPS sees it, less its element's mean in the perfect cell. An initial-state shift has no hole, and is that of the depth of r²SCAN's 1s level, for the metals too. A shift with the hole comes from the cost in total energy of taking an electron from one atom's O 1s, In 3d, Ga 2p or Zn 2p shell and out of the cell, while the valence electrons relax, without spin, and the atoms and the other core electrons are held. That cost less the 1s level's depth is set against its mean over eight O, or two atoms of that metal, drawn at random from the perfect cell, and the difference is added to the initial-state shift. A defect's cell is aligned with the perfect one on the levels of the half of the atoms that lie furthest from the defect. The atoms described are any hydroxyl's O, the nearest metal to any H on metal and, where electrons are trapped, the nearby metal or pair of metals whose spheres gain most s electrons in r²SCAN. Beside an H, those must also match the metals that hold the electrons in our DFT code. If that leaves no O or no metal, the most changed one is added, which is that within 4 Å whose 1s level the defect moves most, up or down. In, Ga and Zn count as bonded to O within 2.65, 2.35 and 2.5 Å, and to H within 2.45, 2.2 and 2.25, and H to O within 1.3.", "film's_making": "The film is modelled by 8 cubic, periodic and stoichiometric cells of 180 atoms, with no surface and no hydrogen of their own. A learned potential cooled each from a melt, at 10 K/ps from 1,900 to 700 K, at no pressure. r²SCAN relaxed the cells to zero pressure, though a cube keeps a shear stress of about 1 GPa, and aged them: it put a vacancy (neutral, and +2) or a proton at each O, or a hydride beside each metal atom, relaxed, undid that and relaxed again, and kept any form that was over 0.04 eV lower with no O–O or metal–metal bond. A wider search can still find lower ones. A sputtered or ALD film isn't made so, and its structure may differ.", "known_errors": "An initial-state shift can have the wrong sign beside a defect: in our first 450 or so defects, r²SCAN's hole added 0.4 to 1.0 eV at a hydroxyl, and took 0.3 to 1.0 eV from a metal with trapped electrons, 0.2 ± 0.1 from a hydride's metal and 0.1 ± 0.2 from an O beside a vacancy. Beside a charged defect that was alone, with no free carriers, the shifts would be roughly 0.2 eV higher for each positive charge and lower for each negative one, which can be 100% of them, and that isn't added. The few drawn atoms leave the zero of the shifts with a hole unsure by about 0.04 eV, or 8% of a shift of 0.5 eV. In five defects' cells, a cutoff of 600 eV or four k-points moved r²SCAN's shifts by at most 0.01 eV, or 2% of their mean size. Between gases, such shifts were within about 5% of those of PySCF with all electrons, though each metal had only two or three gases. No larger cell was tried, and no second code has repeated a film.", "lab_check": "Against hydroxyls' measured O 1s shifts in eight crystalline hydroxides and oxyhydroxides, r²SCAN's were 14% (0.16 eV) off on average, mostly too small, which passes our bar of 25%. LAK's and HSE06's were 12% off. In amorphous InGaZnO₄, ZnGa₂O₄ and ZnAl₂O₄, seven separations of O 1s from a metal's line, less the same in that metal's own oxide, were 92% (0.23 eV) off in r²SCAN, which misses that bar, though the sources themselves scatter by 0.1 to 0.3 eV. The shifts of metal–metal bonds in GaSe and InSe had the right sign and were 33% too small, but are too few for a test. No shift at a vacancy or a hydride was checked.", "series": "XPS shifts: added H atoms in amorphous In–Ga oxide (In:Ga = 1:5)", "cell": {"name": "cell 3, site 167", "atoms_with_no_defect": "In12 Ga60 O108", "side_Å": 13.06, "film's_density_g/cm³": 5.5}, "charge": "−1", "hydrogen_is": "H on metal", "atoms_within_4_Å_of_the_defect_or_described_below,_by_their_numbers_in_this_cell,_xyz_in_Å": "H 180: 0.00 0.00 0.00; Ga 56: 1.48 0.03 0.52; Ga 42: -2.09 -0.85 0.41; Ga 35: -0.94 1.28 -1.83; O 89: -0.95 -1.32 1.83; O 141: -0.10 -0.35 -2.48; O 166: -0.29 2.52 -0.51; O 167: -2.44 0.37 -0.97; O 81: 2.38 -1.01 -0.75; O 143: 2.15 1.71 0.66; O 106: 1.67 -0.44 2.29; Ga 64: 1.24 -1.61 -2.09; In 8: 0.37 2.83 1.41; O 157: 0.16 -2.94 -1.25; Ga 18: 0.75 -2.05 2.47; O 98: -2.62 -2.46 -0.40; O 163: 0.59 2.11 -2.89; O 101: -1.16 2.23 2.72; O 161: 1.55 -3.30 1.29; O 124: -3.41 -0.69 1.75", "about_this_form": ["This form came from a search for H on metal, which usually isn't the lowest at this charge: in r²SCAN a hydroxyl beside a metal–metal bond is often lower."], "atoms": [{"line": "O 1s of atom 124", "is": "the most changed O within 4 Å", "neighbours_(and_how_many_O_each_metal_has)": "Ga at 1.82 Å (4 O), Ga at 1.89 Å (5 O), Ga at 1.89 Å (4 O)", "from_the_defect_Å": 3.89, "in_the_perfect_film": "Ga at 1.86 Å (4 O), Ga at 1.89 Å (4 O), Ga at 1.91 Å (4 O)", "moved_from_there_Å": 0.15, "initial-state_shift_in_r²SCAN_eV": -0.07, "of_which_the_change_from_the_perfect_film_eV": -0.62, "shift_with_the_hole_eV": {"r²SCAN": 0.07, "LAK": 0.05, "HSE06": 0.07}}, {"line": "Ga 2p of atom 56", "is": "the nearest metal to an H on metal", "neighbours": "O at 1.81, 1.84 and 1.87 Å; H at 1.57 Å; nearest metal Ga at 2.94 Å", "from_the_defect_Å": 1.57, "in_the_perfect_film": "O at 1.80, 1.83, 1.83 and 1.86 Å; nearest metal Ga at 3.05 Å", "moved_from_there_Å": 0.26, "initial-state_shift_in_r²SCAN_eV": -0.21, "of_which_the_change_from_the_perfect_film_eV": 0.27, "shift_with_the_hole_eV": {"r²SCAN": -0.36, "LAK": -0.41, "HSE06": -0.4}}], "other_atoms_within_4_Å": {"columns": "the atom (and its neighbours), its distance from the defect in Å, its initial-state shift in r²SCAN, and the change in that from the perfect film, in eV", "rows": ["Ga 42 (4 O) 2.29 0.21 0.36", "Ga 35 (5 O) 2.42 0.37 0.19", "O 89 (Ga3, was Ga2) 2.45 -0.58 0.21", "O 141 (Ga3) 2.50 -0.12 0.09", "O 166 (In2Ga2) 2.59 -0.06 0.14", "O 167 (Ga3) 2.66 0.37 0.39", "O 81 (Ga3) 2.69 0.31 -0.04", "O 143 (InGa2) 2.82 -0.51 0.02", "O 106 (Ga3) 2.87 -0.36 -0.16", "Ga 64 (5 O) 2.92 -0.02 0.08", "In 8 (6 O) 3.18 0.07 0.14", "O 157 (Ga3) 3.20 -0.65 -0.03", "Ga 18 (4 O) 3.30 -0.09 0.01", "O 98 (Ga3) 3.61 0.14 -0.04", "O 163 (Ga3) 3.62 -0.01 0.17", "O 101 (In3) 3.71 -0.54 0.02", "O 161 (Ga3) 3.87 -0.17 -0.21"]}, "initial-state_shifts_in_r²SCAN_of_the_cell's_108_O": {"mean_change_from_the_perfect_film_of_the_13_within_4_Å_eV": 0.0, "greatest_eV": {"here": 0.97, "at_the_same_sites_in_the_perfect_film": 0.94}, "number_over_+0.8_eV": {"here": 2, "at_the_same_sites_in_the_perfect_film": 2}}, "rough_addition_to_the_shifts_beside_the_defect_if_it_were_alone,_with_no_background_or_free_carriers,_as_a_point_charge_in_the_film's_calculated_static_permittivity_eV": -0.22, "mean_seconds_for_one_hole_on_16_vCPUs,_with_the_last_two_starting_from_r²SCAN's_orbitals": {"the start in PBEsol": 523, "r²SCAN": 633, "LAK": 738, "HSE06": 4046}, "run_times": ["r²SCAN ground state, with core levels and field gradients, in VASP, 2 runs (180 to 181 atoms): 642 to 864 s each on 16 vCPUs (Intel Xeon).", "single points with a core hole in r²SCAN, then LAK, then HSE06, in VASP, 2 runs (181 atoms): 5,863 to 6,024 s each on 16 vCPUs (AMD EPYC).", "LAK ground state, with core levels and field gradients, in VASP (181 atoms): 704 s on 16 vCPUs (Intel Xeon).", "HSE06 ground state, with core levels and field gradients, in VASP (181 atoms): 3,360 s on 16 vCPUs (Intel Xeon)."]}